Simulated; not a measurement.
{"formula": "MgAu4Bi5", "space_group": "C2/m", "property": "plasma frequency and Fermi velocity", "method": {"name": "r²SCAN+rVV10", "program": "The DFT code and BoltzTraP2 26.3.1", "known_error": "In our tests on 28 metals, its plasma frequencies missed the measured ones by 13% in the median and were mostly too high, most of all in the magnets Fe and FeSn, at 1.7 and 2.6 times the measured."}, "notes": ["BoltzTraP2 interpolated the bands from 1662 irreducible k-points. The sums over the Fermi surface are at 300 K, without spin–orbit coupling. The plasma frequency is Drude's, unscreened. All electrons are taken to have one mean free path λ, which isn't calculated. Correlations that make electrons heavier are left out."], "caution": "The crystal's structure or ground state is in some doubt; see the notes after the results.", "values": {"plasma_frequency_eV": 3.71, "rms_fermi_velocity_1e5_m_per_s": 6.7, "resistivity_times_mean_free_path_1e-16_ohm_m2": 25.7, "lowest_plasma_frequency_eV": 2.97, "highest_plasma_frequency_eV": 4.33, "resistivity_times_mean_free_path_along_best_axis_1e-16_ohm_m2": 20.2, "resistivity_times_mean_free_path_along_worst_axis_1e-16_ohm_m2": 37.1}, "structure": {"cell": {"a": 17.111, "b": 4.442, "c": 7.345, "beta": 108.74}, "sites": [["Mg", "2a", 0, 0, 0], ["Au", "4i", 0.1567, 0, 0.2659], ["Au", "4i", 0.5101, 0, 0.7838], ["Bi", "2c", 0, 0, 0.5], ["Bi", "4i", 0.3304, 0, -0.0399], ["Bi", "4i", 0.3463, 0, 0.488]], "relaxed_in": "r²SCAN+rVV10", "starting_structure": "a calculated one from the Alexandria database"}, "ground_state": {"method": "r²SCAN+rVV10", "program": "dft", "energy_above_hull_meV_per_atom": 125, "magnetic_order": "none"}, "notes_on_the_results": {"notes": ["The plasma frequency is 4.33 eV along b, 3.71 at 12° from c and 2.97 at 12° from the normal to the bc plane, with a root mean square of 3.71. On their own k-mesh, these sums have 0.31 states per eV and atom at the Fermi level.", "The resistivity times λ is 20.2 × 10⁻¹⁶ Ω m² along b, 24.7 at 11° from c and 37.1 at 11° from the normal to the bc plane, with a harmonic mean of 25.7.", "The remaining notes are on the crystal's structure and ground state.", "The crystal's relaxation moved far from the starting structure."]}, "run_times": {"this_property": ["r²SCAN+rVV10 single point with band energies, 8 runs (10 atoms, 200 k-points): from 14 s (bands at 221 k-points) to 35 s (bands at 831 k-points) on 16 vCPUs, summing to 3.5 min.", "BoltzTraP2, band interpolation and Boltzmann transport, 4 runs (10 atoms, 7 bands): from 4 s (95 irreducible k-points) to 16 s (1,662 irreducible k-points) on 4 vCPUs (AMD EPYC), summing to 31 s.", "Together these used 57 vCPU-minutes."]}}